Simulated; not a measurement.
{"formula": "TaMn2Pd9", "space_group": "P4/mmm", "property": "electric field gradients and quadrupole couplings", "method": {"name": "r²SCAN", "program": "our DFT code", "known_error": "In our tests on 74 crystals, none a known magnet or with a U, 83 quadrupole couplings lay typically 10% from the measured ones, but small ones can be far off, and in four salts with nearly degenerate d orbitals Fe's Mössbauer splittings were mostly 1.6 to 3 times too large."}, "notes": ["The gradients are for atoms at rest. Vzz is the tensor's principal value of largest size. A coupling is the size of eQVzz/h, for the isotope's tabulated quadrupole moment Q (Stone, IAEA, INDC(NDS)-0833, 2021). A site's number counts its element's sites in the structure's order.", "Spin–orbit coupling is left out, which can move the gradients at and beside Ta. In our tests it moved some heavy elements' by next to nothing, and Bi's in Bi₂Se₃ by over half.", "The gradients are those of the magnetic state, whose order, uneven filling of the orbitals or slight distortion can give a site a gradient or an asymmetry that the structure's symmetry forbids. Where it makes a site's atoms differ, the largest is given. An NQR line leaves out the hyperfine field of that order, which would split it.", "The remaining notes are on the crystal's structure and ground state.", "r²SCAN can give a metal moments that are too large, or that the real one lacks, and can choose the wrong order."], "caution": "Some of these results are doubtful; see the notes after them.", "structure": {"cell": {"a": 3.916, "c": 11.741}, "sites": [["Ta", "1a", 0, 0, 0], ["Mn", "2g", 0, 0, 0.3386], ["Pd", "1c", 0.5, 0.5, 0], ["Pd", "2e", 0, 0.5, 0.5], ["Pd", "2h", 0.5, 0.5, 0.331], ["Pd", "4i", 0, 0.5, 0.1629]], "relaxed_in": "r²SCAN", "starting_structure": "a calculated one from the Alexandria database"}, "values": {"sites": {"Ta": {"Vzz_1e21_V_per_m2": -2.51, "asymmetry": 0.0, "isotope": "181Ta", "quadrupole_coupling_size_MHz": 193, "highest_NQR_line_MHz": 41.3}, "Mn": {"Vzz_1e21_V_per_m2": 0.56, "asymmetry": 0.0, "Vzz_axis": "along c", "isotope": "55Mn", "quadrupole_coupling_size_MHz": 4.5, "highest_NQR_line_MHz": 1.35}, "Pd1": {"Vzz_1e21_V_per_m2": -8.82, "asymmetry": 0.0, "isotope": "105Pd", "quadrupole_coupling_size_MHz": 141, "highest_NQR_line_MHz": 42.2}, "Pd2": {"Vzz_1e21_V_per_m2": 3.12, "asymmetry": 0.47, "isotope": "105Pd", "quadrupole_coupling_size_MHz": 49.8, "highest_NQR_line_MHz": 14.4}, "Pd3": {"Vzz_1e21_V_per_m2": -3.1, "asymmetry": 0.0, "isotope": "105Pd", "quadrupole_coupling_size_MHz": 49.5, "highest_NQR_line_MHz": 14.9}, "Pd4": {"Vzz_1e21_V_per_m2": -6.92, "asymmetry": 0.0, "isotope": "105Pd", "quadrupole_coupling_size_MHz": 110, "highest_NQR_line_MHz": 33.1}}}, "ground_state": {"method": "r²SCAN", "program": "our DFT code", "energy_above_hull_meV_per_atom": 16, "magnetic_order": "antiferromagnetic", "kind_of_order_is_decided_in_this_method": false}, "notes_on_the_results": {"notes": ["By Löwdin's projections, Mn's d orbitals hold 5.40 electrons, and dxy + dx²−y² − (dxz + dyz)/2 − dz² is 0.00, with z along the axis of Vzz. These counts move charge from anions to cations, so they compare only between sites with like neighbours, and to about 0.03 electron. A positive imbalance makes Vzz more positive, but uneven p orbitals, which aren't counted, often outweigh it.", "The gradient at Pd1, Pd2, Pd3 and Pd4 is what is left of large parts that cancel. In our repeats of gradients over 0.3 × 10²¹ V/m² that passed our other checks, our DFT code's and VASP's sizes differed by over a quarter at 3 of 36 sites of Pd and 12 of 55 of Pt.", "At Ta, Pd1, Pd2, Pd3 and Pd4, a coarser mesh of k-points may change the gradient by up to a quarter, or by 0.04 × 10²¹ V/m² where it is small.", "The remaining notes are on the crystal's structure and ground state.", "The magnetic order is undecided, since the lowest states are too close to rank with confidence."]}, "run_times": {"this_property": ["Our DFT code, r²SCAN single point with electric field gradients, 2 runs (12 atoms, spin-polarised): 42 s (486 k-points) and 1.7 min (1,024 k-points) on 16 vCPUs (AMD EPYC).", "Our DFT code, r²SCAN single point (12 atoms, 486 k-points, spin-polarised): 52 s on 16 vCPUs (AMD EPYC).", "Together these used 52 vCPU-minutes."]}}